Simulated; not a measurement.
{"formula": "MgAl2O4", "space_group": "Fd-3m", "property": "phonon-limited carrier mobility", "of": {"carriers": "electrons"}, "method": {"name": "Iterated Boltzmann equation with all phonons and electron–phonon matrix elements in PBEsol at the structure given, dipoles and quadrupoles included, on bands that our own script fitted to HSE06's, without spin–orbit coupling", "program": "ABINIT 10.8.3, and our DFT code for HSE06's bands", "known_error": "It leaves out defects, dopants, polarons and two-phonon scattering, and in our tests ten mobilities of crystals without oxygen came out 0.7 to 3.2 times those measured, and those of KTaO₃'s and anatase's electrons, which lie in bands of d states, five and eight times."}, "notes": ["The remaining notes are on the crystal's structure and ground state.", "The gap in r²SCAN is typically 20 to 30% too narrow, by our tests."], "structure": {"origin_choice": 2, "cell": {"a": 8.084}, "sites": [["Mg", "8a", 0.125, 0.125, 0.125], ["Al", "16d", 0.5, 0.5, 0.5], ["O", "32e", 0.2636, 0.2636, 0.2636]], "relaxed_in": "r²SCAN", "starting_structure": "a measured one from the Crystallography Open Database"}, "values": {"drift_mobility_300K_cm2_per_V_s": 330, "weighted_mobility_300K_cm2_per_V_s": 80, "diffusion_coefficient_300K_cm2_per_s": 8.5, "momentum_relaxation_time_300K_fs": 74, "acoustic_branches_share_of_resistance_to_nearest_5_percent": 5, "conductivity_mass_300K_in_electron_masses": 0.4, "density_of_states_mass_of_all_valleys_300K_in_electron_masses": 0.39, "effective_density_of_states_300K_1e19_per_cm3": 0.61, "modelled_seebeck_coefficient_at_1e18_per_cm3_300K_microvolt_per_K": -320, "modelled_highest_power_factor_300K_microwatt_per_cm_K2": 8.7, "electronic_permittivity": 2.8, "static_permittivity": 7.7, "highest_phonon_energy_meV": 106}, "measured": ["The measured static permittivity is 8.25, at 30 mK, from superconducting microwave resonators, on a single crystal (Degnan et al., arXiv:2201.06228, 2022).", "A static permittivity can change greatly with temperature where a phonon is soft."], "ground_state": {"method": "r²SCAN", "program": "our DFT code", "energy_above_hull_meV_per_atom": 0, "magnetic_order": "none"}, "notes_on_the_results": {"notes": ["The electrons lie in one valley at Γ.", "The permittivities are PBEsol's, with its gap widened by 1.87 eV, as much as HSE06 widens it between PBEsol's edges. 1/ε∞ − 1/ε₀, together with the polar phonons' energy, sets how strongly those of long wavelength scatter. At shorter wavelengths the scattering keeps more of PBEsol's own screening.", "The Seebeck coefficient and the power factor are from a model with these carriers alone, in which the conductivity is a power of the energy, fitted to the Boltzmann equation's solution. The power factor is the highest within the doping that the model covers, at about 7 × 10¹⁸ per cm³. The model leaves out scattering by dopants, screening by their carriers, and phonon drag. In our tests on 19 samples of seven crystals, within the doping that it covers, it gave 0.3 to 1.4 times the measured Seebeck coefficients, and typically 0.8 times. It gave 1.2 to 6 times four measured power factors. Whether a crystal with so wide a gap can be doped that far isn't calculated.", "With PBEsol's own bands (conductivity mass 0.39 mₑ) and electronic permittivity (3.1), the mobility would be about the same. With a third as many wavevectors for the carriers, the mobility is 3% higher."]}, "run_times": {"this_property": ["ABINIT, PBEsol search for band valleys with its ground state (14 atoms): 4.5 min on 32 vCPUs (AMD EPYC).", "ABINIT, PBEsol DFPT electron–phonon coupling with its ground state and iterative Boltzmann mobilities (14 atoms, 3×3×3 q-mesh, k-meshes up to 52×52×52 near the band edge): 1.8 h on 60 vCPUs (Intel Xeon)."]}}